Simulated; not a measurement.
{"formula": "Y6AgAl5", "space_group": "Cmmm", "property": "plasma frequency and Fermi velocity", "method": {"name": "r²SCAN", "program": "The DFT code and BoltzTraP2 26.3.1", "known_error": "In our tests on 28 metals, its plasma frequencies missed the measured ones by 13% in the median and were mostly too high, most of all in the magnets Fe and FeSn, at 1.7 and 2.6 times the measured."}, "notes": ["BoltzTraP2 interpolated the bands from 847 irreducible k-points. The sums over the Fermi surface are at 300 K, without spin–orbit coupling. The plasma frequency is Drude's, unscreened. All electrons are taken to have one mean free path λ, which isn't calculated. Correlations that make electrons heavier are left out."], "structure": {"cell": {"a": 5.111, "b": 15.338, "c": 7.238}, "sites": [["Y", "4k", 0, 0, 0.2498], ["Y", "8n", 0, 0.3337, 0.2496], ["Ag", "2b", 0.5, 0, 0], ["Al", "2c", 0.5, 0, 0.5], ["Al", "4i", 0, 0.1647, 0], ["Al", "4j", 0, 0.1669, 0.5]], "relaxed_in": "r²SCAN", "starting_structure": "a calculated one from the Alexandria database"}, "values": {"plasma_frequency_eV": 2.79, "rms_fermi_velocity_1e5_m_per_s": 3.96, "resistivity_times_mean_free_path_1e-16_ohm_m2": 26.4, "lowest_plasma_frequency_eV": 2.71, "highest_plasma_frequency_eV": 2.86, "resistivity_times_mean_free_path_along_best_axis_1e-16_ohm_m2": 24.9, "resistivity_times_mean_free_path_along_worst_axis_1e-16_ohm_m2": 28.4}, "ground_state": {"method": "r²SCAN", "program": "dft", "energy_above_hull_meV_per_atom": 32, "magnetic_order": "none"}, "notes_on_the_results": {"notes": ["The plasma frequency is 2.86 eV along a, 2.81 along b and 2.71 along c, with a root mean square of 2.79. On their own k-mesh, these sums have 0.45 states per eV and atom at the Fermi level.", "The resistivity times λ is 24.9 × 10⁻¹⁶ Ω m² along a, 26.1 along b and 28.4 along c, with a harmonic mean of 26.4."]}, "run_times": {"this_property": ["r²SCAN single point with band energies, 7 runs (12 atoms, 160 k-points): from 9 s (bands at 60 k-points) to 27 s (bands at 847 k-points) on 16 vCPUs (AMD EPYC), summing to 1.9 min.", "BoltzTraP2, band interpolation and Boltzmann transport, 4 runs (12 atoms, 6 bands): from 3 s (60 irreducible k-points) to 4 s (847 irreducible k-points) on 4 vCPUs (AMD EPYC), summing to 13 s.", "Together these used 31 vCPU-minutes."]}}